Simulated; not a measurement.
{"formula": "TaMo", "space_group": "P2_1/m", "property": "electric field gradients and quadrupole couplings", "method": {"name": "r²SCAN", "program": "dft", "known_error": "In our tests on 74 crystals, 83 quadrupole couplings of various elements lay typically 10% from the measured ones, and within 25% four times in five, though small ones can be far off."}, "notes": ["The gradients are for atoms at rest. Vzz is the tensor's principal value of largest size. A coupling is the size of eQVzz/h, for the isotope's tabulated quadrupole moment Q (Stone, IAEA, INDC(NDS)-0833, 2021). A site's number counts its element's sites in the structure's order.", "Spin–orbit coupling is left out, which can move the gradients at and beside Ta. In our tests it moved some heavy elements' by next to nothing, and Bi's in Bi₂Se₃ by over half."], "caution": "Some of these results are doubtful; see the notes after them.", "structure": {"cell": {"a": 5.409, "b": 4.527, "c": 5.524, "beta": 99.31}, "sites": [["Ta", "2e", 0.1188, 0.25, 0.1866], ["Ta", "2e", 0.6384, 0.25, 0.4395], ["Mo", "2e", 0.1306, 0.25, 0.6907], ["Mo", "2e", 0.6128, 0.25, 0.9344]], "relaxed_in": "r²SCAN", "starting_structure": "a calculated one from the Alexandria database"}, "values": {"sites": {"Ta1": {"Vzz_1e21_V_per_m2": 1.61, "asymmetry": 0.31, "isotope": "181Ta", "quadrupole_coupling_size_MHz": 123, "highest_NQR_line_MHz": 26.1}, "Ta2": {"Vzz_1e21_V_per_m2": -1.75, "asymmetry": 0.72, "isotope": "181Ta", "quadrupole_coupling_size_MHz": 134, "highest_NQR_line_MHz": 27.2}, "Mo1": {"Vzz_1e21_V_per_m2": 0.7, "asymmetry": 0.66, "Vzz_axis": "at 62° to its shortest bond (to Ta)", "isotope": "95Mo", "quadrupole_coupling_size_MHz": 0.37, "highest_NQR_line_MHz": 0.104}, "Mo2": {"Vzz_1e21_V_per_m2": 0.99, "asymmetry": 0.04, "Vzz_axis": "at 60° to its shortest bond (to Mo)", "isotope": "95Mo", "quadrupole_coupling_size_MHz": 0.528, "highest_NQR_line_MHz": 0.158}}}, "ground_state": {"method": "r²SCAN", "program": "dft", "energy_above_hull_meV_per_atom": 7, "magnetic_order": "none"}, "notes_on_the_results": {"notes": ["At Mo1, a coarser mesh of k-points changes the gradient by 19%.", "At Mo2, a coarser mesh of k-points changes the gradient by 15%.", "By Löwdin's projections, Mo1's d orbitals hold 5.43 electrons, and dxy + dx²−y² − (dxz + dyz)/2 − dz² is −0.02, with z along the axis of Vzz; Mo2's d orbitals hold 5.34 electrons, and dxy + dx²−y² − (dxz + dyz)/2 − dz² is −0.06, with z along the axis of Vzz. These counts move charge from anions to cations, so they compare only between sites with like neighbours, and to about 0.03 electron. A positive imbalance makes Vzz more positive, but uneven p orbitals, which aren't counted, often outweigh it.", "At Ta1 and Ta2, a coarser mesh of k-points may change the gradient by up to a quarter, or by 0.04 × 10²¹ V/m² where it is small.", "The remaining notes are on the crystal's structure and ground state.", "The crystal lies 7 meV per atom above another structure of this formula, one from OQMD in space group Pm-3m."]}, "run_times": {"this_property": ["r²SCAN single point with electric field gradients, 2 runs (8 atoms): 21 s (1,440 k-points) and 37 s (2,970 k-points) on 16 vCPUs (Intel Xeon).", "r²SCAN single point (8 atoms, 672 k-points): 19 s on 16 vCPUs (Intel Xeon).", "Together these used 21 vCPU-minutes."]}}